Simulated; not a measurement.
{"formula": "RbTl5Cl6", "space_group": "C2/m", "property": "refractive index and optical absorption", "method": {"name": "r²SCAN+rVV10 by independent particles, moved to HSE06's gap, without excitons, local fields, phonons or spin–orbit coupling", "program": "dft", "known_error": "In our tests on 54 crystals with direct gaps over 1.2 eV, it missed the refractive index measured below the gap by 3% on average, while Abbe numbers were about a quarter too high, and absorption near the edge was often only half the measured."}, "notes": ["The onsets share the error of HSE06's gap. In our tests on ten halides of Tl or Pb, HSE06 without spin–orbit coupling missed the measured gap by 0.3 eV on average, either way.", "In our tests on five halides of Tl or Pb, HSE06's gap with the coupling was 0.4 to 1.0 eV narrower than the measured one.", "Coordinates of k are in the reciprocal axes of the conventional cell.", "The remaining notes are on the crystal's structure and ground state.", "Without spin–orbit coupling, the gap in r²SCAN+rVV10 of a halide of Tl or Pb is typically about 10% too narrow.", "With spin–orbit coupling a gap in r²SCAN+rVV10 is usually too narrow, so it needn't be nearer the real one than the gap without."], "caution": "Some of these results are doubtful; see the notes after them.", "values": {"refractive_index_at_long_wavelengths": 1.99, "electronic_permittivity": 3.97, "refractive_index_at_589_nm": 2.07, "birefringence_at_long_wavelengths": 0.001, "birefringence_at_589_nm": 0.001, "abbe_number": 18, "onset_of_direct_absorption_at_1_per_μm_eV": 3.61, "onset_above_band_gap_eV": 0.03, "onset_of_direct_absorption_at_10_per_μm_eV": 4.24, "direct_absorption_at_589_nm_per_μm": 0, "efficiency_of_an_ideal_solar_cell_0.5_μm_thick_by_direct_absorption_percent": 0.8}, "structure": {"cell": {"a": 7.828, "b": 13.554, "c": 7.829, "beta": 109.47}, "sites": [["Rb", "2a", 0, 0, 0], ["Tl", "2d", 0, 0.5, 0.5], ["Tl", "4g", 0, 0.3331, 0], ["Tl", "4h", 0, 0.1661, 0.5], ["Cl", "4i", 0.254, 0, 0.7512], ["Cl", "8j", 0.2476, 0.3318, 0.7479]], "relaxed_in": "r²SCAN+rVV10", "starting_structure": "a calculated one from the Alexandria database"}, "ground_state": {"method": "r²SCAN+rVV10", "program": "dft", "energy_above_hull_meV_per_atom": 33, "magnetic_order": "none"}, "notes_on_the_results": {"notes": ["Every transition is moved up by 0.54 eV, which makes the least direct gap 3.59 eV, as in HSE06. That is also its band gap, to within 0.02 eV.", "The transition across r²SCAN+rVV10's least direct gap, at the zone-boundary point k = (0, 1, 0), is allowed: its Kane energy 2|p|²/m is 1.45 eV, as a mean over polarisations.", "The polarisations' onsets lie close together: their spread, from where one reaches 1 per μm to where all do, is 0.02 eV.", "Up to 11 eV, the mean ε₂, smoothed by 0.1 eV, has peaks of 8.1 at 6.3 eV and 4.2 at 8.0 eV.", "Spin–orbit coupling, which is left out, narrows the least direct gap by 0.24 eV, and may move the onsets by as much."]}, "run_times": {"this_property": ["HSE06 single point with band energies (12 atoms, 18 k-points, bands at 2 k-points): 24 s on 16 vCPUs (Intel Xeon).", "r²SCAN+rVV10 single point with independent-particle optics (12 atoms, 36 k-points, 126 bands, k·p interpolation between the k-points): 2.0 min on 4 vCPUs (Intel Xeon).", "r²SCAN+rVV10 single point with independent-particle optics (12 atoms, 36 k-points, 1 k-point for the optics, 28 empty bands): 44 s on 4 vCPUs (Intel Xeon).", "Together these used 18 vCPU-minutes."]}}